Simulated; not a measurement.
{"formula": "La6CoGa2", "space_group": "P-62m", "property": "orbital make-up of the electronic states", "method": {"name": "r²SCAN, with Löwdin's projections of the states", "program": "our DFT code", "known_error": "In our tests on 61 crystals, our DFT code and VASP agreed within 0.05 eV on a centre and 1 point on a share nine times in ten, but another choice of orbitals often changes a share by 10 to 60% of itself, and typically moves a centre by 0.1 eV, or by 0.3 for an early metal's d and 0.7 for a metal's p."}, "notes": ["Our DFT code projects the states on free atoms' orbitals, made orthogonal by Löwdin's method, and our own script averages over energy, so counts and shares are approximate.", "A shell's centre is the mean energy of the middle 80% of its filled states, over all its element's atoms, and its marks are the means around their 10% and 90% points. Its count includes its share of the bonds, so a formally empty shell has one too.", "Energies are from the Fermi level, and states are counted down to −12 eV, or −17 for La 5d, Ga 4s and Ga 4p. A shell may have gaps between its marks, so its centre is a mean and needn't be a level. Weight in a distant band can pull a mark far out, and the centre too.", "Densities of states are of both spins, and are converged to about 5%, except beside narrow peaks and in dips. Those at the Fermi level are averaged over about 0.1 eV, so beside a steep edge they take in its tail.", "The rest of the states lies in shells that aren't named, such as most elements' outer s, or in no orbital, as between the atoms. Most metals' empty p shells aren't projected on, so their neighbours' counts and shares take in part of that weight.", "The d shell of La is wide enough to take in part of the neighbours' states, so its weight in the filled states and at the Fermi level can be too high.", "The f shell of La is empty in the free atom, so its count is mixed in from other states, and its weight in the filled states and at the Fermi level depends much on the projection.", "The remaining notes are on the crystal's structure and ground state.", "r²SCAN puts the magnetic metals Cr, Fe and Co too low in energy beside many of their compounds, so one that has been made can seem unstable, most of all where that element is among its competing phases."], "structure": {"cell": {"a": 8.661, "c": 3.944}, "sites": [["La", "3f", 0.4129, 0, 0], ["La", "3g", 0.7695, 0, 0.5], ["Co", "1a", 0, 0, 0], ["Ga", "2d", "1/3", "2/3", 0.5]], "relaxed_in": "r²SCAN", "starting_structure": "a calculated one from the Alexandria database"}, "values": {"filled_shells": {"La 5d": {"electrons_per_atom": 2.3, "centre_eV": -1.28, "lower_mark_eV": -3.7, "upper_mark_eV": -0.2}, "La 4f": {"electrons_per_atom": 0.1, "centre_eV": -0.95, "lower_mark_eV": -2.4, "upper_mark_eV": -0.1}, "Co 3d": {"electrons_per_atom": 7.9, "centre_eV": -1.49, "lower_mark_eV": -2.0, "upper_mark_eV": -0.6}, "Ga 4s": {"electrons_per_atom": 1.2, "centre_eV": -5.76, "lower_mark_eV": -6.2, "upper_mark_eV": -4.7}, "Ga 4p": {"electrons_per_atom": 2.0, "centre_eV": -1.23, "lower_mark_eV": -2.2, "upper_mark_eV": -0.4}}, "states_at_the_fermi_level_per_eV_per_atom": 1.24, "mean_states_per_eV_per_atom_in_ranges_from_the_fermi_level": {"−1.5 to 0 eV": 1.19, "−0.3 to 0 eV": 1.2, "0 to 0.3 eV": 0.98, "0 to 1.5 eV": 1.19}, "shares_at_the_fermi_level_percent": {"La 5d": 66, "Ga 4p": 10, "La 4f": 7, "Co 3d": 6, "Ga 4s": 1, "the rest": 9}, "states_at_the_fermi_level_per_eV_per_atom_of_its_element": {"La 5d": 1.24, "La 4f": 0.14, "Co 3d": 0.73, "Ga 4s": 0.034, "Ga 4p": 0.56}}, "ground_state": {"method": "r²SCAN", "program": "our DFT code", "energy_above_hull_meV_per_atom": 67, "magnetic_order": "none"}, "notes_on_the_results": {"notes": ["Within 1.5 eV of the Fermi level the density of states, per eV and atom and averaged over about 0.1 eV, is highest (1.88) at the lower end of that range. Within 1.5 eV of the Fermi level it is lowest (0.80) at −0.90 eV."]}, "run_times": {"this_property": ["Our DFT code, r²SCAN single point with density of states (9 atoms, 225 k-points, 1,377-point k-mesh for the density of states): 32 s on 16 vCPUs (AMD EPYC)."]}}